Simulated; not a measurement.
{"property": "core-level binding energies and their shifts (XPS)", "surface": "hydroxylated monoclinic ZrO₂(-111), with 4.5 bridging OH per nm²", "species": "SiF4 (silicon tetrafluoride), adsorbed whole. 2 of its F are each bonded to 1 Zr of the surface; its Si is bonded to 2 O of the surface. It accepts 1 hydrogen bond. Within the slab 1 Zr–O bond opened.", "structure_from": "r²SCAN+rVV10 in our DFT code relaxed it, after a search with a learned potential. It's the lowest structure found in which the adsorbate stays whole, and its reactions, which may lead lower, weren't searched for. In that functional it lies at -2.50 eV from the clean slab and the free adsorbate.", "series": ["Core levels after adsorption of the compounds SiX4 on hydroxylated monoclinic ZrO₂(-111), with 4.5 bridging OH per nm², changing the ligands", "Core levels after adsorption of the compounds MF4 on hydroxylated monoclinic ZrO₂(-111), with 4.5 bridging OH per nm², changing the central atom M", "Core levels after adsorption of SiF4 on hydroxylated crystalline oxides, changing the oxide", "Core levels after adsorption of SiF4 on monoclinic ZrO₂(-111), changing how the surface is ended"], "slab": "The slab was cut from the bulk crystal, with 3 trilayers, of which the lowest is held. Water was split on it, at places that were sought with the learned potential PET-MAD and ranked in r²SCAN+rVV10. Its back has the same ending, which is held too. Here its cell has 12 H, 78 O, 36 Zr, Si and 4 F in all, on 1.33 nm², which makes 0.75 of the added species per nm². Every OH bridges two Zr, whereas half of those on the like face of HfO₂ are terminal, so the two differ in their sites as well as their cation.", "definition": "A binding energy is the energy that takes one electron out of that atom's core shell, with the other electrons relaxed and the nuclei held, as in the main line of an X-ray photoelectron spectrum (XPS). It counts from the clean face's vacuum level, with the substrate's own lines held where they are on the clean face, as spectra are aligned in practice. A measured spectrum counts from the sample's Fermi level, and so lies several eV lower, so it's the distances between the lines here, the substrate's included, that compare with one. A shift is this line less the other, so that a positive one is a higher binding energy. Its initial-state part is the change in the depth of the shell's Kohn–Sham level without a hole, and its final-state part is the rest, which is negative where the hole is better screened. Satellites, multiplets and vibrations are left out.", "method": "Plane-wave PAW DFT in VASP 6.6.1, in r²SCAN, HSE06 and PBEsol, all on that one structure, with a cutoff of 450 eV, real-space projectors, Gaussian smearing of 0.05 eV, the Γ point, and the Coulomb kernel cut off across the vacuum. The PAW files are H, O, Zr_sv, Si_GW and F. Each energy is the difference of two self-consistent total energies, with and without the hole (ΔSCF). The hole is spherical and has no spin, and the rest of the core is frozen. The runs have no spin. The electron leaves the slab. Our own classical correction turns the thin slab, with a hole in every cell, into a thick solid with one hole. It treats the hole as a charge in a layered dielectric (after Komsa and Pasquarello, Phys. Rev. Lett. 110, 095505, 2013), whose permittivity is the slab's own answer to a field in r²SCAN. With a hole the bands' fillings are held, with few or no empty bands, so VASP's warnings of too few bands and of their order are expected. The energy is minimised until a step gains under 3 meV, or for at most 16 steps (twice, if those still gain over 30), in PBEsol from the ground state's orbitals, and then in each other functional from the last one's. That aims at the state which grows out of the ground state, though where the hole pulls an empty level down, electrons can drift into it. Charges are Bader's, from critic2, and count the hole's own. They're only a rough guide to a shift, since a hole makes its atom's basin swell, and the border between two atoms of one element moves easily. So a species' gain of Bader electrons overstates what the hole draws from the slab, most of all where its atom is bonded to the surface. A bond here is a distance within about 0.4 Å of the sum of two covalent radii.", "scale": "The calculation gives only differences, so each functional is made to match one measured line of each element, which no shift depends on: Si 2p3/2 at 107.1 eV in SiH4 gas (our estimate from the 107.3 eV that Ozaki et al., 2016 give for Si 2p, which we take for the doublet's centre); F 1s at 694.31 eV in HF gas (as given by Beach, 1985); Zr 3d5/2 at 178.8 eV from the Fermi level in zirconium (as given by the X-Ray Data Booklet), with HSE06 made to match r²SCAN on ZrCl4 gas instead; O 1s at 539.9 eV in H2O gas (as given by Ozaki et al., 2016). ", "known_errors": "Our lab check was on OH, water and small molecules on oxides, half of them on TiO₂. r²SCAN missed 14 measured shifts between two lines of one element in one sample by 0.30 eV on average, or 11% of their mean size (HSE06 by 0.31 eV and PBEsol by 0.29 eV), and by 1.1 at most, and had the right sign in 14 of the 14 of 0.2 eV or more. It missed 4 distances between lines of unlike elements by 0.34 eV on average, or 0.16% (HSE06 by 0.26 eV and PBEsol by 0.53 eV), and by 0.5 at most. That met our own marks. It had no case like this one, with such a species on this sort of substrate, so these values' errors may be larger. A transition metal's own line in a compound is less sure: r²SCAN missed 6 measured shifts of Ti, Cr, Fe and Co between gases by 0.45 eV on average, or 18% (HSE06 by 0.30 eV). The scale of Zr is set in a metallic crystal, and carries over to other materials less well. On such scales r²SCAN's binding energies of gases were off from measurements by -0.1 to +0.1 eV for Sn, -1.2 to -0.3 eV for Ti, -1.1 to -0.3 eV for Cr, +0.3 to +0.4 eV for Fe and +0.2 to +0.9 eV for Co (at most 0.3%), and no other element was tested. A distance between such a line and another element's has that error too, and shifts between like compounds should be surer. On the molecules by which we chose the PAW files, r²SCAN's shifts differed on average from those of all-electron PySCF, whose whole core relaxes, by 0.18 eV for Si (7%; 6 molecules; 0.11 eV in the final-state part alone), 0.03 eV for F (3%; 8 molecules; 0.01 eV in the final-state part alone), 0.05 eV for Zr (2%; 4 molecules; 0.05 eV in the final-state part alone) and 0.03 eV for O (2%; 8 molecules; 0.05 eV in the final-state part alone). In tests on a few insulators and semiconductors, a line moved by 0.03 eV on average and 0.16 at most with the holes twice as far apart, at the same coverage (21 holes, in PBEsol); by 0.03 eV on average and 0.10 at most with a thicker slab (9 holes, in PBEsol); by 0.01 eV on average and 0.08 at most with a finer k-mesh (15 holes, in PBEsol); by 0.03 eV on average and 0.13 at most with a cutoff of 600 eV and exact projectors (9 holes, in r²SCAN). Between our thin slabs of one compound, the distance of the substrate's own lines from each other varies by up to about 0.4 eV (0.7 in SrTiO₃). No shift of a surface species from a free molecule was checked against measurements, and such a one also has the error of the face's vacuum level. The lines are for this coverage, and include the field of the species in the other cells. In three PBEsol tests outside metals, a quarter of the coverage moved a line by 0.14 to 0.37 eV, or 14 to 27% of the species' change to the vacuum level. A line also depends on its structure: bonds 0.02 Å shorter moved one molecule's Hf 4f by 0.22 eV.", "substrate": {"about": "Its own lines are of a hole on one atom near the clean slab's middle, which is only 5 Å under its outermost atoms, moved by their initial-state shifts to the mean of that element's atoms there.", "binding_energy_eV": {"Zr 3d5/2": {"r²SCAN": 186.1, "HSE06": 186.12, "PBEsol": 185.78}, "O 1s": {"r²SCAN": 534.66, "HSE06": 534.63, "PBEsol": 534.83}}, "standard_deviation_of_those_atoms'_levels_in_r²SCAN_eV": {"Zr": 0.05, "O": 0.22}, "electronic_permittivity_in_the_slab's_middle_in_r²SCAN": 4.9, "change_of_the_vacuum_level_from_the_clean_face's_in_r²SCAN_eV": 0.85}, "lines": [{"line": "Si 2p3/2", "atom": "Si1", "which_is": "Si in SiF4, bonded to 4 F, and to 2 O of the surface", "atoms_like_it_with_itself": 1, "bond_lengths_ang": {"F": [1.62, 1.68, 1.72, 1.77], "surface O": [1.78, 1.8]}, "height_over_the_clean_face's_outermost_heavy_atom_ang": 0.8, "binding_energy_eV": {"r²SCAN": 107.96, "HSE06": 108.01, "PBEsol": 107.65}, "shifts": [{"from": "free SiF4's Si bonded to 4 F", "eV": {"r²SCAN": -3.91, "HSE06": -3.96, "PBEsol": -3.94}, "initial-state_part_in_r²SCAN_eV": -1.6, "final-state_part_in_r²SCAN_eV": -2.31}], "in_r²SCAN": {"bader_charge_without_and_with_the_hole_e": [3.29, 3.51], "species'_gain_of_bader_electrons_with_the_hole": 0.4, "correction_for_the_hole's_images_already_included_eV": 2.53}}, {"line": "F 1s", "atom": "F2", "which_is": "F in SiF4, bonded to Si, and to Zr of the surface", "atoms_like_it_with_itself": 2, "bond_lengths_ang": {"Si": [1.72], "surface Zr": [2.38]}, "height_over_the_clean_face's_outermost_heavy_atom_ang": 0.6, "binding_energy_eV": {"r²SCAN": 690.16, "HSE06": 690.09, "PBEsol": 690.13}, "shifts": [{"from": "free SiF4's F bonded to Si", "eV": {"r²SCAN": -4.41, "HSE06": -4.46, "PBEsol": -4.4}, "initial-state_part_in_r²SCAN_eV": -2.13, "final-state_part_in_r²SCAN_eV": -2.28}], "in_r²SCAN": {"bader_charge_without_and_with_the_hole_e": [-0.85, -0.05], "species'_gain_of_bader_electrons_with_the_hole": 0.17, "range_of_the_like_atoms'_initial-state_shifts_from_this_one_eV": [0.0, 0.34], "correction_for_the_hole's_images_already_included_eV": 2.47}}, {"line": "F 1s", "atom": "F3", "which_is": "F in SiF4, bonded to Si", "atoms_like_it_with_itself": 1, "bond_lengths_ang": {"Si": [1.62]}, "height_over_the_clean_face's_outermost_heavy_atom_ang": 2.4, "binding_energy_eV": {"r²SCAN": 690.1, "HSE06": 690.03, "PBEsol": 690.11}, "shifts": [{"from": "free SiF4's F bonded to Si", "eV": {"r²SCAN": -4.47, "HSE06": -4.52, "PBEsol": -4.42}, "initial-state_part_in_r²SCAN_eV": -3.01, "final-state_part_in_r²SCAN_eV": -1.46}], "in_r²SCAN": {"bader_charge_without_and_with_the_hole_e": [-0.84, 0.0], "species'_gain_of_bader_electrons_with_the_hole": 0.16, "correction_for_the_hole's_images_already_included_eV": 2.79}}, {"line": "F 1s", "atom": "F4", "which_is": "F in SiF4, bonded to Si", "atoms_like_it_with_itself": 1, "bond_lengths_ang": {"Si": [1.68]}, "hydrogen_bonds": ["accepted from O, 1.67 Å from the H"], "height_over_the_clean_face's_outermost_heavy_atom_ang": 1.1, "binding_energy_eV": {"r²SCAN": 690.06, "HSE06": 689.97, "PBEsol": 690.05}, "shifts": [{"from": "free SiF4's F bonded to Si", "eV": {"r²SCAN": -4.51, "HSE06": -4.58, "PBEsol": -4.47}, "initial-state_part_in_r²SCAN_eV": -2.55, "final-state_part_in_r²SCAN_eV": -1.96}], "in_r²SCAN": {"bader_charge_without_and_with_the_hole_e": [-0.85, -0.03], "species'_gain_of_bader_electrons_with_the_hole": 0.16, "correction_for_the_hole's_images_already_included_eV": 2.57}}, {"line": "Zr 3d5/2", "atom": "Zr5", "which_is": "surface Zr bonded to 6 O, and to F of the species", "atoms_like_it_with_itself": 2, "bond_lengths_ang": {"O": [2.03, 2.08, 2.09, 2.15, 2.24, 2.29], "species F": [2.38]}, "height_over_the_clean_face's_outermost_heavy_atom_ang": -1.5, "binding_energy_eV": {"r²SCAN": 186.3, "HSE06": 186.34, "PBEsol": 185.98}, "shifts": [{"from": "the substrate's own line", "eV": {"r²SCAN": 0.2, "HSE06": 0.21, "PBEsol": 0.2}, "initial-state_part_in_r²SCAN_eV": 0.07, "final-state_part_in_r²SCAN_eV": 0.13}], "in_r²SCAN": {"bader_charge_without_and_with_the_hole_e": [2.67, 2.72], "range_of_the_like_atoms'_initial-state_shifts_from_this_one_eV": [0.0, 0.09], "correction_for_the_hole's_images_already_included_eV": 2.19}}, {"line": "O 1s", "atom": "O6", "which_is": "surface O bonded to 3 Zr, and to Si of the species", "atoms_like_it_with_itself": 1, "bond_lengths_ang": {"Zr": [2.24, 2.28, 2.34], "species Si": [1.78]}, "height_over_the_clean_face's_outermost_heavy_atom_ang": -0.9, "binding_energy_eV": {"r²SCAN": 535.21, "HSE06": 535.25, "PBEsol": 535.35}, "shifts": [{"from": "the substrate's own line", "eV": {"r²SCAN": 0.55, "HSE06": 0.62, "PBEsol": 0.52}, "initial-state_part_in_r²SCAN_eV": 0.01, "final-state_part_in_r²SCAN_eV": 0.54}], "in_r²SCAN": {"bader_charge_without_and_with_the_hole_e": [-1.46, -0.88], "correction_for_the_hole's_images_already_included_eV": 2.29}}, {"line": "O 1s", "atom": "O7", "which_is": "surface O bonded to H and Zr, and to Si of the species", "atoms_like_it_with_itself": 1, "bond_lengths_ang": {"H": [0.96], "Zr": [2.16], "species Si": [1.8]}, "height_over_the_clean_face's_outermost_heavy_atom_ang": 0.4, "binding_energy_eV": {"r²SCAN": 537.3, "HSE06": 537.29, "PBEsol": 537.29}, "shifts": [{"from": "the substrate's own line", "eV": {"r²SCAN": 2.64, "HSE06": 2.66, "PBEsol": 2.46}, "initial-state_part_in_r²SCAN_eV": 0.99, "final-state_part_in_r²SCAN_eV": 1.65}], "in_r²SCAN": {"bader_charge_without_and_with_the_hole_e": [-1.41, -0.85], "correction_for_the_hole's_images_already_included_eV": 2.47}}], "agreement_of_the_functionals": {"shifts_whose_sign_they_agree_on": 7, "shifts_whose_sign_they_disagree_on": 0, "their_mean_span": "0.09 eV, or 3% of the shifts' mean size"}, "clean_face's_top_atoms'_binding_energies_in_r²SCAN_eV": ["O bonded to H and 2 Zr, 0.0 Å deep: 535.68", "O bonded to H and 2 Zr, 0.3 Å deep: 536.22", "Zr bonded to 7 O, 1.2 Å deep: 186.55", "O bonded to 3 Zr, 1.2 Å deep: 534.07", "Zr bonded to 6 O, 1.7 Å deep: 185.88", "O bonded to 4 Zr, 2.6 Å deep: 534.58", "Zr bonded to 7 O, 2.0 Å deep: 186.24", "O bonded to 3 Zr, 1.8 Å deep: 534.34", "O bonded to 3 Zr, 2.8 Å deep: 534.17"], "structure": {"about": "In Å, with z along the outward normal. The atoms with lines are numbered, and the rest of the species and the slab's nearest atoms follow.", "cell_ang": [[11.97, 0.0, 0.0], [-4.981, 11.115, 0.0], [0.0, 0.0, 23.0]], "atoms": ["Si1 0.00 0.00 0.00", "F2 -0.38 -1.66 -0.24", "F3 -0.39 0.06 1.57", "F4 1.58 -0.47 0.29", "Zr5 0.63 -2.06 -2.35", "O6 0.23 0.06 -1.77", "O7 -1.67 0.50 -0.42", "F 0.52 1.69 -0.05", "H -2.25 0.71 0.32", "H 2.65 0.56 -0.46", "O 0.60 -2.40 -4.36", "O -0.63 -3.63 -1.86", "O 2.60 -1.39 -2.57", "O 1.87 -3.77 -1.98", "Zr -1.93 0.47 -2.57", "Zr 1.19 2.10 -2.10", "O -1.45 -1.50 -3.13", "O 2.92 1.13 -1.21", "O -0.63 2.03 -3.34", "H -2.98 -2.12 -0.56", "O 0.03 3.91 -1.74", "O -3.85 -0.12 -2.17", "H 4.22 -1.45 -0.36", "O 2.16 1.26 -3.69", "O -3.02 2.28 -2.49", "Zr 3.79 -3.19 -2.52", "O -3.54 -2.68 -1.12", "Zr -2.45 -3.53 -2.84", "Zr 0.34 -5.48 -2.07", "Zr -1.15 -1.44 -5.26", "O 2.55 3.67 -2.10"]}, "run_times": ["the ground state of a slab in VASP, in PBEsol and then r²SCAN and then HSE06, with its answer to a field (131 atoms): 3,700 s on 16 vCPUs (Intel Xeon).", "a core hole of a slab in VASP, in PBEsol and then r²SCAN and then HSE06, 7 runs (131 atoms): 1,958 to 3,166 s each on 16 vCPUs (AMD EPYC, Intel Xeon)."]}